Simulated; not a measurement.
{"step": "Co(acac)2* → Co(CH3C(O)CHC(CH2)O)(acac)* + H*", "covered_by": "Co*, 9 in the cell, or 6.1 a nm²", "abbreviations": {"acac": "acetylacetonate, C5H7O2"}, "face": "CoSi₂(111)", "about": "Part of a network of reactions for the thermal atomic layer deposition of CoSi2 on itself. The slab was cut from the crystal at rev-vdW-DF2's lattice (a = 5.349 Å), and is 10.7 Å thick, with its lowest 50% of atoms held and Si outermost. In rev-vdW-DF2 it had the lowest surface energy of 18 endings of 9 low-index faces that aren't polar, each in its smallest cell, at chemical potentials midway between those of the film's equilibria with its two neighbouring solids. In rev-vdW-DF2's tests of this slab with Cl, CO and an adatom, a finer k-mesh than the energies' moved an energy of adsorption by up to 0.02 eV (1.6%), a wider cell (where the site was the same) by 0.01 eV (1.2%), and more held layers by 0.09 eV (7.5%), where the percentages are of those energies' mean size.", "method": "Plane-wave PAW DFT in our DFT code. rev-vdW-DF2 made the structures and vibrations, from starts that learned potentials proposed, and r²SCAN+rVV10, optB88-vdW and RPBE are single points on those structures. optB88-vdW is close kin to rev-vdW-DF2, so their agreement shows little. RPBE has no dispersion, so it binds large fragments too weakly, to the slab and to each other. A star marks what is adsorbed. Energies are electronic, with no zero-point energy unless they say so. PET-MAD ran with D3 dispersion. The slab is Co48Si96, with its lowest 72 atoms held, in a cell of 1.49 nm² by 27.5 Å, with a dipole correction. Its k-mesh is 2×2 shifted for structures and 3×3 shifted for energies, which are extrapolated from a Gaussian smearing of 0.2 eV. Each energy had a search for lower electronic states. rev-vdW-DF2's also tested for a magnet, and the other methods have spin only where it found one. But r²SCAN+rVV10, which favours magnets, was tried with spin on this layer in any case. In a bond or a structure the slab's atoms are marked (s) and the layer's (l), and z is from the slab's highest atom under the layer alone. Atoms count as bonded within 1.22 times the sum of their covalent radii plus 0.1 Å, and hollows of different stacking aren't told apart. Wavenumbers are with the slab held still, so by the reduced mass the stretch of a bond to one of its atoms is too low, by up to about half where that atom is much the lighter. The layer is held still too, so the stretch of a heavy atom's bond to one of its light atoms can be several times too low. The layer serves as the surface. Its atoms stay near their places in the lowest arrangement found in which all touch the slab, and none of the slab's moves by over about 1.8 Å. Each energy is taken against that layer alone. Whatever the equation names is added to the whole layer. Whether such a layer would form, or last at a process's temperature, isn't tested here. Each reactant and product is at its lowest found, in a cell of its own with the whole layer.", "the_layer_alone_in_rev-vdW-DF2": {"copies_by_their_bonds": {"Co to 3 Co and 4 Si": 9}}, "search": "The learned potential PET-MAD began 18 scans and 40 guesses with the bonds half made, and refined the lowest. DFT tried 3 of its lowest paths, and a lower one may exist. Moves between sites are taken to be faster than the step.", "known_errors": ["Against 15 barriers of small molecules on Ru, Rh, Ir and NiAl, derived from measurements (three are those of functionals that match molecular beams, one of them RPBE), the mean absolute error was 0.41 eV (46% of the mean size) in rev-vdW-DF2, 0.50 (55%) in r²SCAN+rVV10, 0.35 (39%) in optB88-vdW and 0.16 (18%) in RPBE. On average rev-vdW-DF2 put the 7 from the gas 0.56 eV (77%) too low, the 5 splittings on the surface 0.29 eV (31%) too low and the 3 recombinations 0.28 eV (22%) too high. In rev-vdW-DF2, 29 differences between them of over 0.2 eV (0.87 on average) were 58% off, and 86% had the right sign. So rev-vdW-DF2 missed our pass mark (0.2 eV and 25%, with differences under 50% off and 85% right in sign). RPBE met it. Trends between faces are barely tested. No measured case had a halogen, a precursor or a large ligand, or was on Mo or a silicide.", "In all 26 whole reactions that were checked against tabulated enthalpies (of metal halides, carbonyls and RuO₄), all four methods put the way from the gaseous precursor to the film too far uphill, by a mean 1.6 to 1.9 eV a molecule (47% to 57% of the mean size). Their spread doesn't show this error, and how it's shared among the steps is unknown.", "That check is of clean faces. Among spectators only two values were checked, water's binding among O on Ru and CO's barrier to burning among O on Rh (with 0.44 of a layer, against the measured 0.5), and the mean absolute error was 0.18 eV (20% of the mean size) in rev-vdW-DF2, 0.33 (37%) in r²SCAN+rVV10, 0.18 (21%) in optB88-vdW and 0.27 (30%) in RPBE. These are too few for a pass.", "A lower arrangement may exist. A fragment that is no step's reactant has seldom had such a start.", "Of 161 random states and tops on covered faces, a search twice as long from another seed found one lower by over 0.1 eV for 29 (18%), by 1.12 eV at most, and only a higher one for 25. It found one for 1 of the 2 that had none.", "In 14 random cases with no spin in the narrower cells, VASP's r²SCAN+rVV10 gave the saddles' heights over their two ends within 0.008 eV of this program's on average (1.0% of their mean size), and 0.04 eV at worst."], "outcome": "The top is a saddle that was converged on DFT's forces, with a negative curvature along its mode. DFT relaxations from its two sides gave the structures before and after it. Those could stop at 0.05 eV/Å, so either may be a shelf and no true minimum.", "top_above_the_reactants_eV": {"covered": {"rev-vdW-DF2": 0.56, "r²SCAN+rVV10": 0.79, "optB88-vdW": 0.69, "RPBE": 0.83, "range": "0.27 eV, 38% of their mean size (0.23 eV without RPBE)"}, "clean": {"rev-vdW-DF2": 0.48, "r²SCAN+rVV10": 0.68, "optB88-vdW": 0.41, "RPBE": 0.36}}, "top_above_the_free_molecule_eV": {"covered": {"rev-vdW-DF2": -2.65, "r²SCAN+rVV10": -2.59, "optB88-vdW": -2.62, "RPBE": 0.49, "range": "3.14 eV, 150% of their mean size (0.06 eV without RPBE)", "signs": "differ, but only by RPBE's"}, "clean": {"rev-vdW-DF2": -1.5, "r²SCAN+rVV10": -1.49, "optB88-vdW": -1.58, "RPBE": 1.04}}, "rise_of_the_top_from_the_clean_face_eV": {"rev-vdW-DF2": -1.16, "r²SCAN+rVV10": -1.1, "optB88-vdW": -1.04, "RPBE": -0.55, "range": "0.61 eV, 63% of their mean size (0.12 eV without RPBE)", "signs": "agree"}, "rates": {"about": "By transition-state theory, at kT/h over the highest in free energy of the top and the two sides, with no tunnelling, diffusion or count of equivalent paths. Where two fragments meet, a constant is per site, and is to be multiplied by both coverages. The adsorbate's atoms vibrate harmonically on a rigid slab, with imaginary modes and those under 50 cm⁻¹ raised to that, which understates the entropy of what is loosely bound. They leave out the layer's own vibrations and the entropy of its arrangements. The products apart have no energy here, so no rise to them is counted.", "°C": [200, 300, 400], "forward": {"rev-vdW-DF2_zero_point_change_to_the_top_eV": -0.14, "rev-vdW-DF2_prefactor_over_the_top_at_300_°C_per_s": "6.2e+11", "log10_rate_constant_per_s": {"rev-vdW-DF2": [7.3, 8.1, 8.7], "r²SCAN+rVV10": [4.8, 6.1, 6.9], "optB88-vdW": [5.9, 6.9, 7.7], "RPBE": [4.4, 5.7, 6.6], "range": [2.9, 2.4, 2.1], "range_without_RPBE": [2.5, 2.0, 1.8]}}, "from_the_gas": {"about": "Of an ideal gas that is trapped at every collision, and then either leaves or takes this step, on 15 sites a nm².", "collisions_per_site_and_s_at_10_Pa": [5000.0, 4600.0, 4200.0], "log10_chance_per_collision": {"rev-vdW-DF2": [0.0, 0.0, 0.0], "r²SCAN+rVV10": [0.0, 0.0, 0.0], "optB88-vdW": [0.0, 0.0, 0.0], "RPBE": [-12.8, -12.1, -11.5], "range": [12.8, 12.1, 11.5], "range_without_RPBE": [0.0, 0.0, 0.0]}}}, "in_rev-vdW-DF2": {"apart": {"Co(acac)2*": "Co to 2 Co and 1 Si; C to 1 Co (×2); O to 1 Co (×2)"}, "along_the_path": {"before": {"eV_against_the_top_on_the_structures_mesh": -0.38, "parting_C2–H3_Å": 1.13, "bonded": "Co to 1 Co and 1 Si; C to 1 Co (×3); O to 1 Co"}, "top": {"eV_against_the_top_on_the_structures_mesh": 0.0, "parting_C2–H3_Å": 1.5, "bonded": "Co to 1 Co and 1 Si; C to 1 Co (×4); H to 1 Co; O to 1 Co"}, "after": {"eV_against_the_top_on_the_structures_mesh": -0.23, "parting_C2–H3_Å": 2.13, "bonded": "Co to 1 Co and 1 Si; C to 1 Co (×4); H to 1 Co and 1 Si; O to 1 Co"}}, "at_the_top": {"bonds_to_the_slab_Å": {"Co1–Si(s)": [2.42], "Co1–Co(l)": [2.54], "C2–Co(l)": [2.16], "H3–Co(l)": [1.5], "C8–Co(l)": [2.1], "C22–Co(l)": [2.06], "C24–Co(l)": [2.14], "O29–Co(l)": [2.02]}, "own_bonds_Å": {"C2–C6": 1.47, "Co1–O7": 1.88, "C6–O7": 1.29, "C6–C8": 1.45, "C8–C10": 1.43, "C10–C11": 1.51, "Co1–O15": 1.86, "C10–O15": 1.29, "C16–C20": 1.5, "Co1–O21": 1.87, "C20–O21": 1.27, "C20–C22": 1.43, "C22–C24": 1.43, "C24–C25": 1.51, "Co1–O29": 1.87, "C24–O29": 1.38}, "bader_charge_e": -0.83, "bader_charges_e": {"Co1": 0.93, "C2": -0.13, "C6": 0.74, "O7": -1.1, "C8": -0.15, "C10": 0.72, "C11": 0.02, "O15": -1.08, "C16": -0.0, "C20": 0.77, "O21": -1.08, "C22": -0.14, "C24": 0.44, "C25": 0.03, "O29": -1.04}, "work_function_eV": {"the_layer_alone": 4.77, "with_it": 3.99}, "moment_of_the_cell_μB": 0.87, "wavenumbers_cm-1": "717i 66 76 82 105 111 128 141 159 176 183 187 203 213 226 234 259 275 279 287 304 322 351 359 371 390 404 434 443 468 488 524 571 578 648 657 678 698 765 818 842 856 899 927 927 954 965 983 990 995 1004 1100 1109 1124 1161 1195 1236 1254 1315 1322 1343 1375 1378 1384 1399 1405 1407 1416 1419 1424 1438 1450 1477 1970 2722 2743 2933 2934 2955 2970 2995 3029 3035 3040 3048 3053 3056", "structure_Å": "Co1 0.00 0.00 2.22; C2 -2.82 -3.06 2.52; H3 -3.26 -4.21 1.66; H4 -2.12 -3.69 3.08; H5 -3.81 -3.02 3.00; C6 -2.25 -1.71 2.37; O7 -0.97 -1.60 2.42; C8 -3.10 -0.54 2.30; H9 -4.16 -0.72 2.46; C10 -2.63 0.74 2.74; C11 -3.59 1.73 3.34; H12 -3.53 1.64 4.44; H13 -4.63 1.53 3.03; H14 -3.31 2.76 3.07; O15 -1.39 1.08 2.81; C16 2.91 2.91 2.92; H17 3.73 3.19 2.22; H18 2.13 3.68 2.91; H19 3.37 2.85 3.92; C20 2.32 1.58 2.54; O21 1.05 1.53 2.43; C22 3.21 0.46 2.38; H23 4.22 0.59 2.78; C24 2.77 -0.88 2.10; C25 3.58 -2.04 2.63; H26 3.29 -2.99 2.10; H27 4.65 -1.87 2.52; H28 3.33 -2.21 3.69; O29 1.43 -1.19 2.06; Si(s) -0.71 0.27 -0.07; Co(l) 0.42 -1.69 0.37; Co(l) -2.88 -3.49 0.40; Co(l) -2.98 0.16 0.31; Co(l) 3.54 0.12 0.37"}}, "notes": ["Each method takes the free molecule at its own lowest spin, with 1 unpaired electron in rev-vdW-DF2, but 3 in r²SCAN+rVV10. On the surface they all began from rev-vdW-DF2's spin, so one that favours another may bind it too weakly, by up to several tenths of an eV."], "doubts": ["Some of these results are doubtful; see the notes after them."], "notes_on_the_results": {"doubts": ["Co(acac)2* has a moment in r²SCAN+rVV10 that differs from rev-vdW-DF2's by over 2 μB, so that energy may include the slab's own magnetism.", "The layer alone has a moment in r²SCAN+rVV10 that differs from rev-vdW-DF2's by over 2 μB, so that energy may include the slab's own magnetism."]}, "run_times": ["a search for a fragment's layers with the learned potential PET-MAD (179 atoms): 6,278 s on 16 vCPUs (AMD EPYC).", "anneals by molecular dynamics, and relaxations with a learned potential, and not DFT (153 atoms): 101 s on one shared H100.", "relaxations with a learned potential, and not DFT (153 atoms): 1 s on one shared H100.", "rev-vdW-DF2 relaxation of a slab in our DFT code, 4 runs (153 atoms): 255 to 503 s each on 16 vCPUs (AMD EPYC, Intel Xeon).", "rev-vdW-DF2 single point on a slab in our DFT code, with a search for lower electronic states, 2 runs (153 atoms): 104 to 1,539 s each on 16 vCPUs (Intel Xeon).", "a search for a fragment's poses with the learned potential PET-MAD (182 atoms): 4,289 s on 16 vCPUs (AMD EPYC).", "a search for a step's saddles with the learned potential PET-MAD (182 atoms): 1,988 s on 16 vCPUs (AMD EPYC).", "rev-vdW-DF2 search for a saddle and its ends in our DFT code, with the learned potential PET-MAD choosing the steps (182 atoms): 7,874 s on 16 vCPUs (Intel Xeon).", "r²SCAN+rVV10 single point on a slab in our DFT code, with a search for lower electronic states (153 atoms): 1,046 s on 16 vCPUs (Intel Xeon).", "optB88-vdW single point on a slab in our DFT code, with a search for lower electronic states (153 atoms): 204 s on 16 vCPUs (Intel Xeon).", "RPBE single point on a slab in our DFT code, with a search for lower electronic states (153 atoms): 80 s on 16 vCPUs (AMD EPYC).", "r²SCAN+rVV10 single point on a slab in our DFT code, with a search for lower electronic states, 2 runs (153 to 182 atoms): 597 to 3,062 s each on 32 vCPUs (AMD EPYC).", "rev-vdW-DF2 single point on a slab in our DFT code, with a search for lower electronic states (182 atoms): 708 s on 32 vCPUs (Intel Xeon).", "optB88-vdW single point on a slab in our DFT code, with a search for lower electronic states (182 atoms): 473 s on 32 vCPUs (AMD EPYC).", "RPBE single point on a slab in our DFT code, with a search for lower electronic states (182 atoms): 838 s on 32 vCPUs (AMD EPYC).", "rev-vdW-DF2 force constants of an adsorbate by finite differences in our DFT code, 5 runs (182 atoms): 1,934 to 3,567 s each on 16 vCPUs (AMD EPYC, Intel Xeon)."]}